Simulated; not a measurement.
{"formula": "Ca3Au8Al3", "space_group": "C2/m", "property": "optical response and colour of a metal", "method": {"name": "r²SCAN", "program": "dft", "known_error": "In our tests on 21 metals, its reflectance near 633 nm missed the measured one by 4 percentage points in the median, but by 19 to 28 in copper, TiN and AuAl₂, and in an earlier test by 38 in VN."}, "notes": ["The spectrum is that of independent particles, without local fields or spin–orbit coupling. The free electrons' damping isn't calculated, but taken as 0.1 eV. The transitions between bands are smeared by 0.1 eV, and their lifetimes, which would smooth peaks and dips, are left out.", "A reflectance is a flat surface's at normal incidence, and the colour is that of its mirror reflection in daylight. They and ε are means over polarisations. The film is free-standing and has that mean ε, and the sunlight is AM1.5G. The sphere is far smaller than the wavelength, and a value for a range is a mean over photon energy.", "r²SCAN puts the filled d bands of Au too high, so any transitions from them begin too low, in a true metal by some tenths of an eV.", "The lowest plasmon is taken as the first energy at which ε₁ rises through zero with an ε₂ under 2, or under 5 if that zero is sharp. The strongest peak of energy loss can lie far higher. Over 8 eV ε₁ often grazes zero, so the plasmon can be many eV wide, and another zero could have counted. Its energy hasn't been tested against measurement."], "structure": {"cell": {"a": 16.345, "b": 4.532, "c": 8.973, "beta": 122.06}, "sites": [["Ca", "2a", 0, 0, 0], ["Ca", "4i", 0.2938, 0, 0.3334], ["Au", "4i", 0.1194, 0, 0.3988], ["Au", "4i", 0.1387, 0, 0.8398], ["Au", "4i", 0.3507, 0, 0.749], ["Au", "4i", 0.4877, 0, 0.3179], ["Al", "2c", 0, 0, 0.5], ["Al", "4i", 0.324, 0, 0.9969]], "relaxed_in": "r²SCAN", "starting_structure": "a calculated one from the Alexandria database"}, "values": {"unscreened_plasma_energy_of_free_electrons_eV": 4.3, "least_unscreened_plasma_energy_over_polarisations_eV": 3.6, "polarisation_of_plasmon_and_onset": "in the direction in which the crystal conducts best", "lowest_plasmon_eV": 11.43, "interband_onset_eV": null, "reflectance_percent": {"450 nm": 62, "550 nm": 67, "633 nm": 70, "650 nm": 70}, "permittivity_at_633_nm": {"ε1": -13, "ε2": 15}, "interband_ε2": {"0.5 eV": 110, "0.75 eV": 69, "1 eV": 43, "1.25 eV": 32, "1.5 eV": 24, "2 eV": 14, "3 eV": 6.1, "5 eV": 5.6}, "plasmonic_quality_−ε1/ε2_at_633_nm": 0.88, "colour_CIELAB": {"L*": 85, "a*": 1, "b*": 4, "C*": 5}, "sunlight_absorbed_by_an_opaque_piece_percent": 30, "daylight_through_a_10_nm_film_percent": 31, "width_of_hyperbolic_range_eV": 0.0, "absorption_of_a_small_sphere_in_water_um2_per_um3": {"400 to 700 nm": 24, "700 to 1350 nm": 3.9}, "mean_interband_ε2_from_800_to_2500_nm": 51}, "ground_state": {"method": "r²SCAN", "program": "dft", "energy_above_hull_meV_per_atom": 3, "magnetic_order": "none"}, "notes_on_the_results": {"notes": ["The free electrons' plasma energy is 4.30 eV (5.1 along b, 4.0 at 44° from c and 3.6 at 12° from a). The plasmon is given for light polarised in the direction in which the crystal conducts best. That polarisation's ε₁ first rises through zero at 8.62 eV, but with an ε₂ of 2.5 that is too damped to count as a plasmon. With such a loss a zero counts only if its width is under a fifth of its energy, and this one's width is more than that energy. The lowest zero that is sharp, or has little loss, is the plasmon at 11.43 eV.", "For light polarised in the direction in which the crystal conducts best, the ε₂ of the transitions between bands is already over 1 at 0.3 eV, the lowest energy that is looked at, so no onset is given. A clear window, in which it stays under 1 just above the plasmon, is looked for only where the plasmon lies under 5 eV.", "At 633 nm, depending on the polarisation, the reflectance runs from 65 to 73%, a contrast of 8 points.", "The absorption of a small sphere of it in water has no strong, clear peak between 0.5 and 5 eV, but rises to 71 μm² per μm³ by 5 eV. The sphere's plasmon needs ε₁ near −3.5 and a small ε₂.", "From 4.18 eV to 5.23 eV, ε₁ is negative for one polarisation and positive for another. But to count as hyperbolic it has to be larger in size than ε₂ in both, and no such range is 0.05 eV wide. Within that stretch it comes nearest at 4.84 eV, where ε is −0.75 + 4.8i along b and 0.75 + 5.3i perpendicular to the ab plane."]}, "run_times": {"this_property": ["r²SCAN single point with independent-particle optics (14 atoms, 225 k-points, 194 bands, k·p interpolation between the k-points): 79 s on 16 vCPUs (AMD EPYC)."]}}